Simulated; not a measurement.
{"formula": "ZrMn2Ni9", "space_group": "P4/mmm", "property": "relaxed structure and formation energy", "method": {"name": "r²SCAN", "program": "dft", "known_error": "On magnetic metals in our tests, it missed measured formation enthalpies by 0.08 eV per atom and volumes by 2% on average. Its competing phases and elements may have used any of our builds. Put on one zero, their energies agreed within 0.13 meV per atom in nine of ten, but about one magnetic run in fifty ended in another state."}, "notes": ["A learned potential took the relaxation's first steps, and DFT finished it. No distortion of lower symmetry was looked for, except any that an order of spins or orbitals brings, so the crystal may be unstable against one.", "The hull is built from a list of measured and predicted phases of these elements, in the same method. Most of those were relaxed by a learned potential and then loosely by DFT, which in a few left the potential's cell as it was.", "In our tests the cohesive energies of 22 transition metals missed by 0.4 eV per atom on average, and a compound carries its elements' errors in proportion.", "The states at the Fermi level are averaged over about 0.1 eV.", "A label such as Ni1 counts that element's sites, in the structure's order.", "Our list of phases has no other structure of this formula, so none was compared.", "r²SCAN can give a metal moments that are too large, or that the real one lacks, and can choose the wrong order."], "structure": {"cell": {"a": 3.622, "c": 10.771}, "sites": [["Zr", "1a", 0, 0, 0], ["Mn", "2g", 0, 0, 0.3406], ["Ni", "1c", 0.5, 0.5, 0], ["Ni", "2e", 0, 0.5, 0.5], ["Ni", "2h", 0.5, 0.5, 0.3375], ["Ni", "4i", 0, 0.5, 0.1776]], "relaxed_in": "r²SCAN", "before_relaxation": {"source": "a calculated one from the Alexandria database", "space_group": "P4/mmm", "cell": {"a": 3.65, "c": 10.813}, "sites": [["Zr", "1a", 0, 0, 0], ["Mn", "2g", 0, 0, 0.3405], ["Ni", "1c", 0.5, 0.5, 0], ["Ni", "2e", 0, 0.5, 0.5], ["Ni", "2h", 0.5, 0.5, 0.3378], ["Ni", "4i", 0, 0.5, 0.1783]]}}, "values": {"formation_energy_eV_per_atom": -0.245, "energy_above_hull_meV_per_atom": 37, "cohesive_energy_eV_per_atom": 4.75, "band_gap_eV": 0.0, "states_at_fermi_level_per_eV_per_atom": 0.53, "unenhanced_sommerfeld_coefficient_mJ_per_K2_per_mol_of_atoms": 1.25, "density_g_per_cm3": 8.57, "volume_Å3_per_atom": 11.78, "magnetic_order": "ferromagnetic", "kind_of_order_is_decided_in_this_method": true, "net_moment_μB_per_formula_unit": 11.23, "dimensions_of_bonding": 3, "is_polar": false, "nearest_neighbours_Å": {"Mn–Ni": 2.5, "Ni–Ni": 2.5, "Zr–Ni": 2.56}, "neighbours": {"Zr": "12 Ni (4 at 2.56 and 8 at 2.63 Å) [cuboctahedron]", "Mn": "12 Ni (4 at 2.50, 4 at 2.52 and 4 at 2.56 Å) [cuboctahedron]", "Ni1": "4 Zr at 2.56 Å and 8 Ni at 2.63 Å [cuboctahedron]", "Ni2": "4 Mn at 2.50 Å and 8 Ni (4 at 2.52 and 4 at 2.56 Å) [cuboctahedron]", "Ni3": "8 Ni (4 at 2.50 and 4 at 2.52 Å) and 4 Mn at 2.56 Å [cuboctahedron]", "Ni4": "8 Ni (2 at 2.50, 4 at 2.56 and 2 at 2.63 Å), 2 Mn at 2.52 Å and 2 Zr at 2.63 Å [cuboctahedron]"}, "shortest_distances_of_other_pairs_Å": {"Mn–Mn": 3.43, "Zr–Zr": 3.62, "Zr–Mn": 3.67}, "lowest_mixture_of_other_formulas": [{"formula": "MnNi3", "space_group": "Pm-3m", "share_of_atoms": 0.667, "formation_energy_eV_per_atom": -0.203, "structure_is_from": "the Materials Project"}, {"formula": "ZrNi3", "space_group": "P6_3/mmc", "share_of_atoms": 0.333, "formation_energy_eV_per_atom": -0.441, "structure_is_from": "the Materials Project"}], "energy_above_that_mixture_meV_per_atom": 37}, "notes_on_the_results": {"notes": ["The formation energy is relative to ω-Zr (lower in r²SCAN than its usual form), antiferromagnetic δ-Mn (lower in r²SCAN than its usual form) and ferromagnetic fcc Ni."]}, "run_times": {"relaxation_and_ground_state": ["The learned potential PET-OMat, first guess at the structure, which DFT may not use (12 atoms): 7 s on 4 vCPUs (AMD EPYC).", "r²SCAN single point, 6 runs (12 atoms, spin-polarised): from 18 s (100 k-points) to 94 s (324 k-points, light settings) on 4 vCPUs, summing to 4.5 min.", "r²SCAN single point, 14 runs (spin-polarised): from 17 s (24 atoms, 200 k-points, light settings) to 96 s (48 atoms, 96 k-points, light settings) on 16 vCPUs, summing to 10 min.", "r²SCAN relaxation, 2 runs (spin-polarised): 16 s (12 atoms, 256 k-points, 5 steps) and 2.5 min (24 atoms, 392 k-points, 4 steps) on 16 vCPUs (Intel Xeon).", "r²SCAN single point with band energies (12 atoms, 784 k-points, bands at 170 k-points, spin-polarised): 35 s on 16 vCPUs (Intel Xeon).", "Together these used 3.9 vCPU-hours."]}}